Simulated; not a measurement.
{"material": "amorphous GeO₂", "defect": "Ga in place of Ge", "method": "These results are calculated by density functional theory, in the hybrid HSE06 unless a key names another functional. The film is modelled by 6 periodic cells, with no surface, which were chosen from 11 for a low energy and a wide gap. First the learned potential PET-MAD-S 1.6 quenched them from the melt at about 60 K/ps, with springs to keep hot anions from pairing. r²SCAN then aged each by keeping whichever of over 100 local disturbances lowered it, and r²SCAN+rVV10 relaxed it to zero stress. Plain r²SCAN then relaxed its atoms once more. Each site is a random Ge atom of a cell. The film only relaxes about the defect, and isn't melted or annealed with it, so an impurity that was there during growth may be bonded otherwise. Our plane-wave PAW DFT code relaxed each charge at fixed volume and spin, first in r²SCAN (500 eV) from distorted starts and from the neighbouring charges' structures, and then in HSE06 (450 eV) from the best of those, at the k-point (¼, ¼, ¼), with Γ too for the band edges. Spin–orbit coupling and zero-point motion are left out. Charged cells have Kumagai and Oba's correction, and vertical levels that of Gake et al., both in our own code, with the film's dielectric constants from perturbation theory in r²SCAN, at Γ in one to three of its cells.", "known_error": "In our tests, mostly on vacancies, H and main-group guests in oxides and nitrides, a site's thermodynamic level in HSE06 moved by 0.05 eV in VASP at the same structures (root mean square), by 0.2 in a cell four times as large, and by 0.2 with 60% more starts, which moved a mean of six sites by 0.1. Most hardly moved, and a few by 1 eV or more. Those starts moved HSE06's vertical levels by 0.4 eV, and formation energies in both HSE06 and r²SCAN by 0.2, apart from two sites in Si₃N₄. Where we compared them, HSE06's gaps of such cells lay from about 1.5 eV under measured ones (SiO₂ and AlN) to about 1 over (Nb₂O₅), so whether a level near an edge is in a real film's gap isn't settled.", "check_against_measurements": "In HSE06, eleven vertical levels in amorphous oxides were 0.9 eV from measured absorption, photoemission and detrapping energies (root mean square), which misses our bar of 0.6, though an absorption also has the attraction that these leave out. The error in a change was 1.2 eV, against 2.1 for predicting none. HSE06's thermodynamic levels in two silicate glasses failed against redox potentials in melts: under 80% of pairs were in order, and changes were worse than predicting none. A melt compensates each charge and these cells don't, and the errors follow the defect's charge, by about 1 eV for each unit.", "definitions": "A level is the Fermi level at which two relaxed charges are equal in energy, whatever barrier lies between them. A vertical level keeps the atoms of its first charge, and has no attraction between electron and hole. Each method's edges are its own highest filled and lowest empty levels of the same cell with nothing added. They can be tail states, and they and the film's own traps can lie on the miscoordinated atoms that a fast quench leaves. U is the level at which a charge gains an electron less that at which it loses one. It is given only at sites where every carrier is on or beside the defect, and the spin on the Ga changes in both steps with no bond between anions made or broken, so its mean needn't be the difference of the mean levels. A carrier counts as spread if under about half of it lies in a sphere of 15 atoms' volume. So small a cell can't hold a shallow, hydrogen-like state. A state with no unpaired electron is spin-restricted. Each method has its own state of each charge, which is the lowest that it found, except that one with a spread carrier has to be 0.7 eV lower to count, and one with a carrier trapped elsewhere 0.5 eV. Charges that weren't tried can be lower, as the film itself can trap further carriers. A bond is any contact within 0.45 Å of the covalent radii's sum that no third atom bridges at over 80°. Formation energies have the Fermi level at the method's own valence edge, and exchange atoms with α-Ga and Ge. They leave out what the glass itself gained, where undoing the defect shows a gain. If the Ga held all the change, its formal valence would be the charge plus 4. An atom's spin or share is that in its Voronoi cell.", "charges_tried": ["0", "−1", "−2"], "charges_left_out_as_too_large_for_the_cell": ["−3"], "site": "6 of 6", "place_angstrom": [9.01, 1.97, 5.55], "bonds_of_the_Ge_that_was_there_in_r2scan": "O at 1.72, O at 1.75, O at 1.76, O at 1.76 Å", "the_host_cells_atoms_by_number_of_bonds_in_r2scan": {"Ge": {"4": 36}, "O": {"2": 72}}, "structure_before_relaxing_made_from_the_r2scan_host": {"lattice_angstrom": [[12.216, -0.336, -0.375], [-0.352, 12.298, 0.174], [-0.378, 0.186, 11.481]], "positions_angstrom": {"Ge1": [4.86, 0.44, 0.19], "Ge2": [6.83, 8.52, 10.1], "Ge3": [-0.54, 3.35, 10.43], "Ge4": [0.73, 9.36, 10.86], "Ge5": [4.32, 2.21, 8.97], "Ge6": [9.07, 8.0, 1.31], "Ge7": [1.39, 0.42, 5.83], "Ge8": [5.92, 10.61, 8.27], "Ge9": [1.84, 3.31, 5.37], "Ge10": [2.24, 6.26, 4.77], "Ge11": [1.4, 2.48, 8.1], "Ge12": [11.34, 9.26, 7.46], "Ge13": [0.03, 0.58, 3.05], "Ge14": [2.13, 7.08, 8.0], "Ge15": [7.05, 9.04, 5.98], "Ge16": [1.27, 8.75, 3.51], "Ge17": [6.58, 1.39, 7.22], "Ge18": [6.08, 2.75, 1.65], "Ge19": [10.29, 5.98, 3.48], "Ge20": [3.29, 4.46, 1.14], "Ge21": [4.14, 5.23, 9.86], "Ge22": [1.81, 9.72, 6.42], "Ge23": [4.03, 10.02, 10.54], "Ge24": [-0.35, 6.58, 10.3], "Ge25": [3.63, 7.49, 2.4], "Ge26": [1.88, 1.79, 1.03], "Ge27": [6.91, 4.95, 11.27], "Ge28": [7.38, 5.02, 2.96], "Ge29": [11.21, 3.07, 3.67], "Ge30": [6.43, 7.96, 3.19], "Ge31": [9.42, 6.96, 6.29], "Ge32": [11.46, 10.01, 1.29], "Ge33": [9.22, 1.82, 8.48], "Ge34": [9.28, 11.52, 6.87], "Ge35": [8.71, 6.24, 9.04], "O36": [11.63, 1.87, 2.5], "O37": [2.03, 3.4, 1.7], "O38": [2.29, 3.55, 7.04], "O39": [2.88, 4.55, 10.86], "O40": [0.54, 10.41, 0.48], "O41": [0.18, 3.42, 8.85], "O42": [-0.02, 9.72, 9.33], "O43": [9.75, 2.62, 7.01], "O44": [10.88, 11.55, 1.84], "O45": [1.59, 0.6, 2.27], "O46": [3.52, 6.52, 8.88], "O47": [2.37, 8.69, 2.14], "O48": [0.56, 1.89, -0.12], "O49": [5.15, 1.23, 10.16], "O50": [9.58, 0.33, 5.34], "O51": [1.99, 6.26, 6.47], "O52": [7.41, 7.42, 8.84], "O53": [8.11, 7.6, -0.08], "O54": [2.33, 1.67, 4.97], "O55": [-0.35, 4.98, 11.04], "O56": [7.47, 2.04, 8.59], "O57": [10.27, 6.95, 2.03], "O58": [6.99, 3.31, 3.04], "O59": [6.51, 3.29, 11.62], "O60": [4.78, 3.91, 1.82], "O61": [9.41, 0.08, 8.22], "O62": [2.63, 1.84, 9.15], "O63": [5.15, 8.23, 2.01], "O64": [6.4, 11.95, 7.29], "O65": [4.89, 1.72, 7.39], "O66": [8.73, 5.37, 3.98], "O67": [9.08, 5.65, 7.42], "O68": [2.01, 11.43, 6.69], "O69": [8.31, 10.18, 6.35], "O70": [6.22, 6.23, 3.46], "O71": [10.04, 9.28, 0.63], "O72": [10.02, 8.15, 7.45], "O73": [4.78, 3.89, 8.95], "O74": [5.81, 9.23, 7.19], "O75": [5.75, 1.04, 1.59], "O76": [2.24, 9.49, 4.76], "O77": [9.56, 2.81, 4.15], "O78": [-0.15, 12.2, 4.83], "O79": [3.34, 1.26, 0.28], "O80": [10.88, 10.87, 7.05], "O81": [10.2, 6.75, 9.81], "O82": [3.65, 7.04, 4.11], "O83": [11.3, 4.65, 2.97], "O84": [0.3, 7.75, 11.42], "O85": [0.6, 6.76, 8.8], "O86": [2.43, 4.57, 4.33], "O87": [7.99, 8.47, 2.6], "O88": [8.1, 4.91, 10.01], "O89": [4.17, 11.19, 11.86], "O90": [10.01, 2.49, 9.87], "O91": [5.13, 8.65, 10.6], "O92": [2.62, 8.74, 7.64], "O93": [0.89, 7.09, 3.99], "O94": [7.26, 2.0, 5.72], "O95": [0.08, 3.34, 5.4], "O96": [2.45, 9.33, 10.61], "O97": [4.36, 10.87, 9.03], "O98": [10.63, 6.73, 5.05], "O99": [-0.19, 9.58, 3.14], "O100": [7.88, 5.41, 1.32], "O101": [7.87, 7.52, 5.71], "O102": [6.14, 9.1, 4.48], "O103": [7.12, 10.16, 9.5], "O104": [0.17, 9.12, 6.52], "O105": [5.48, 5.87, 10.8], "O106": [0.64, 1.18, 7.22], "O107": [3.06, 6.14, 1.46], "Ga108": [9.01, 1.97, 5.55]}}, "gap_in_hse06_ev": 5.16, "gap_in_r2scan_ev": 3.88, "levels": [{"charges": "0/−1", "above_valence_edge_in_hse06_ev": 1.91, "below_conduction_edge_in_hse06_ev": 3.25, "above_valence_edge_in_r2scan_ev": 1.12, "notes_on_hse06": ["Here the spin changes on the atoms beside the Ga, and hardly on the Ga itself."]}, {"charges": "−1/−2", "above_valence_edge_in_hse06_ev": 6.04, "below_conduction_edge_in_hse06_ev": -0.88, "above_valence_edge_in_r2scan_ev": 4.97, "notes_on_hse06": ["Here it lies above the conduction edge, so charge −2 is at best metastable.", "Here a carrier lies mainly on the film's atoms beyond the defect's first neighbours at charge −2, in a trap that the film has anyway or that the defect made."]}], "vertical_levels": [{"from_charge": "0", "to_charge": "−1", "above_valence_edge_in_hse06_ev": 3.89, "below_conduction_edge_in_hse06_ev": 1.26}, {"from_charge": "−1", "to_charge": "0", "above_valence_edge_in_hse06_ev": 0.65, "below_conduction_edge_in_hse06_ev": 4.51}], "states_in_hse06": [{"charge": "0", "unpaired_electrons": 1, "carriers": "on or beside the defect", "lowest_of_the_charges_tried_at_fermi_levels": "below 1.91 eV", "formation_energy_in_r2scan_ev": 1.89, "bonds_of_the_added_Ga": "O at 1.76, O at 1.78, O at 1.87, O at 1.90 Å", "atoms_with_most_spin": [{"atom": "O43", "spin": 0.52, "from_the_added_atom_angstrom": 1.9, "bonds": "Ge at 1.79, Ga at 1.90 Å"}, {"atom": "O50", "spin": 0.49, "from_the_added_atom_angstrom": 1.9, "bonds": "Ge at 1.76, Ga at 1.87 Å"}], "other_minima": [{"uncorrected_energy_over_this_in_hse06_ev": 0.11, "unpaired_electrons": 1}, {"uncorrected_energy_over_this_in_hse06_ev": 0.32, "unpaired_electrons": 1}], "unpaired_electrons_tried_in_either_method": [1], "starts": {"HSE06": 3, "r²SCAN": 16}, "largest_force_ev_per_angstrom": 0.042, "relaxed_positions_of_atoms_that_moved_over_0.15_angstrom": {"Ge34": [9.23, 11.53, 7.07], "O42": [0.09, 9.58, 9.32], "O43": [9.74, 2.39, 6.93], "O50": [9.69, 0.49, 5.67], "O56": [7.41, 2.12, 8.48], "O61": [9.28, 0.04, 8.43], "O65": [4.78, 1.62, 7.44], "O69": [8.32, 10.3, 6.25], "O77": [9.52, 2.69, 3.89], "O79": [3.27, 1.08, 0.24], "O80": [10.81, 10.9, 7.36], "O94": [7.0, 2.0, 5.64], "O104": [0.12, 9.28, 6.51], "Ga108": [8.75, 2.07, 5.34]}}, {"charge": "−1", "unpaired_electrons": 0, "lowest_of_the_charges_tried_at_fermi_levels": "above 1.91 eV", "formation_energy_in_r2scan_ev": 3.01, "correction_included_in_hse06_ev": 0.33, "bonds_of_the_added_Ga": "O at 1.79, O at 1.83, O at 1.84, O at 1.84 Å", "unpaired_electrons_tried_in_either_method": [0], "starts": {"HSE06": 2, "r²SCAN": 8}, "largest_force_ev_per_angstrom": 0.019, "relaxed_positions_of_atoms_that_moved_over_0.15_angstrom": {"O77": [9.54, 2.77, 3.92], "O94": [7.09, 1.98, 5.63], "Ga108": [8.91, 1.97, 5.39]}}, {"charge": "−2", "unpaired_electrons": 1, "carriers": "some trapped elsewhere in the film", "formation_energy_in_r2scan_ev": 7.98, "correction_included_in_hse06_ev": 1.09, "bonds_of_the_added_Ga": "O at 1.80, O at 1.83, O at 1.83, O at 1.84 Å", "atoms_with_most_spin": [{"atom": "Ge24", "spin": 0.44, "from_the_added_atom_angstrom": 6.7, "bonds": "O at 1.81, O at 1.84, O at 1.88, O at 2.12 Å"}, {"atom": "O55", "spin": 0.16, "from_the_added_atom_angstrom": 6.6, "bonds": "Ge at 1.73, Ge at 1.88 Å"}, {"atom": "O85", "spin": 0.13, "from_the_added_atom_angstrom": 7.3, "bonds": "Ge at 1.71, Ge at 2.12 Å"}, {"atom": "O81", "spin": 0.11, "from_the_added_atom_angstrom": 6.8, "bonds": "Ge at 1.72, Ge at 1.84 Å"}], "other_minima": [{"uncorrected_energy_over_this_in_hse06_ev": 0.07, "unpaired_electrons": 1}, {"uncorrected_energy_over_this_in_hse06_ev": 0.11, "unpaired_electrons": 1, "carriers": "some spread over the cell"}], "unpaired_electrons_tried_in_either_method": [1], "starts": {"HSE06": 4, "r²SCAN": 12}, "largest_force_ev_per_angstrom": 0.05, "relaxed_positions_of_atoms_that_moved_over_0.15_angstrom": {"Ge3": [-0.67, 3.29, 10.5], "Ge4": [0.67, 9.23, 10.76], "Ge14": [2.33, 7.27, 7.97], "Ge22": [1.95, 9.81, 6.36], "Ge24": [-0.47, 6.46, 10.25], "Ge33": [9.21, 1.74, 8.35], "Ge34": [9.34, 11.52, 6.72], "O39": [2.85, 4.7, 10.76], "O42": [-0.12, 9.94, 9.37], "O46": [3.76, 6.55, 8.71], "O50": [9.54, 0.23, 5.18], "O53": [8.01, 7.68, 0.03], "O55": [-0.62, 4.86, 11.23], "O56": [7.45, 1.88, 8.52], "O61": [9.45, 0.0, 8.1], "O72": [10.17, 8.11, 7.44], "O76": [2.27, 9.65, 4.66], "O77": [9.54, 2.77, 3.92], "O80": [10.94, 10.82, 6.83], "O81": [10.04, 6.79, 9.98], "O84": [0.14, 7.71, 11.41], "O85": [0.93, 7.34, 8.94], "O90": [9.95, 2.29, 9.83], "O92": [2.94, 8.85, 7.41], "O94": [7.11, 1.96, 5.63], "O104": [0.36, 9.13, 6.57], "Ga108": [8.93, 1.95, 5.4]}}]}